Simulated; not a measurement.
{"formula": "SrPdSi2", "space_group": "Cmcm", "property": "Bader charges", "method": {"name": "r²SCAN, with Bader's analysis of the density", "program": "our DFT code", "known_error": "In our tests on over 100 crystals, our DFT code's and VASP's mean charges of an element differed by 0.01 e in the median, and by about 0.3 e at most, in perchlorates, where our DFT code's match a calculation with all the electrons."}, "notes": ["Sites are numbered by element in the order of the structure's list, and are given only where an element's atoms differ by 0.05 e or more.", "A Bader charge is not an oxidation state: in a salt it's usually smaller, and in an alloy it also counts how the atoms share the space.", "Our own script averages the atoms' charges, and gives any maximum of the density on a bond between two like atoms of a non-metal or metalloid to those atoms.", "Electrons between the atoms, as in an electride, count as an atom's unless the density has a maximum there."], "values": {"mean_charges_e": {"Sr": 1.37, "Pd": -1.09, "Si": -0.14}, "charges_of_unlike_sites_e": {"Si1": -0.59, "Si2": 0.31}, "mean_basin_volumes_Å3": {"Sr": 17.9, "Pd": 21.9, "Si": 20.3}}, "structure": {"cell": {"a": 4.419, "b": 17.749, "c": 4.099}, "sites": [["Sr", "4c", 0, 0.1057, 0.25], ["Pd", "4c", 0, 0.3217, 0.25], ["Si", "4c", 0, 0.4625, 0.25], ["Si", "4c", 0, 0.7519, 0.25]], "relaxed_in": "r²SCAN", "starting_structure": "a calculated one from the Alexandria database"}, "ground_state": {"method": "r²SCAN", "program": "our DFT code", "energy_above_hull_meV_per_atom": 43, "magnetic_order": "none"}, "run_times": {"this_property": ["Our DFT code, r²SCAN single point with Bader charges (8 atoms, 512 k-points): 22 s on 4 vCPUs (AMD EPYC)."]}}